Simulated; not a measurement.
{"formula": "MgZnTi2O6", "space_group": "R3", "property": "shifts of the vibrations at Γ with pressure", "method": {"name": "harmonic modes at Γ, from force constants by perturbation theory in r²SCAN, in cells with 2% less and more volume, with the shape and atoms relaxed", "program": "The DFT code, with our own scripts for the modes and their slopes", "known_error": "In our tests on 14 insulators without moments, half of 62 measured slopes, all under 10 cm⁻¹ per GPa, were met within 0.4, and nine in ten within 1.1."}, "notes": ["A Grüneisen parameter is −d ln ν/d ln V, and a slope is that times the frequency over the bulk modulus, both at zero pressure and 0 K.", "In our tests, two codes' Grüneisen parameters differed by up to 0.15 for lines above 170 cm⁻¹, and mostly by up to 0.4 for those from 90 to 150, and none under 90 was compared. For a line near 90 cm⁻¹ that pressure softens fast, they were −5.9 and −4.4.", "Polar modes are taken at their transverse frequencies.", "The remaining notes are on the crystal's structure and ground state.", "In a wide-gap oxide of Ti, V, Nb, Ta, Mo or W, the gap in r²SCAN is typically 0 to 15% below the measured edge of absorption, by our tests."], "structure": {"cell": {"a": 5.06, "c": 13.89}, "sites": [["Mg", "3a", 0, 0, 0], ["Zn", "3a", 0, 0, 0.2847], ["Ti", "3a", 0, 0, 0.4995], ["Ti", "3a", 0, 0, 0.7895], ["O", "9b", 0.0167, 0.6482, 0.0669], ["O", "9b", 0.0399, 0.3506, 0.5592]], "relaxed_in": "r²SCAN", "starting_structure": "a calculated one from the Materials Project"}, "values": {"highest_mode_slope_cm-1_per_GPa": 3.7, "highest_mode_gruneisen_parameter": 0.96, "least_gruneisen_parameter_of_modes_from_50_cm-1": 0.85, "modes": [{"frequency_cm-1": 151, "symmetry": "A", "allowed_in": "Raman and infrared", "gruneisen_parameter": 3.3, "slope_cm-1_per_GPa": 2.7, "kinetic_energy_and_motion": "Zn 68%, O 16%"}, {"frequency_cm-1": 187, "symmetry": "E", "allowed_in": "Raman and infrared", "gruneisen_parameter": 2.32, "slope_cm-1_per_GPa": 2.4, "kinetic_energy_and_motion": "Zn 66%, O 19%"}, {"frequency_cm-1": 239, "symmetry": "A", "allowed_in": "Raman and infrared", "gruneisen_parameter": 1.21, "slope_cm-1_per_GPa": 1.6, "kinetic_energy_and_motion": "Ti 88%"}, {"frequency_cm-1": 271, "symmetry": "E", "allowed_in": "Raman and infrared", "gruneisen_parameter": 1.24, "slope_cm-1_per_GPa": 1.8, "kinetic_energy_and_motion": "O 66%, Ti 21%"}, {"frequency_cm-1": 286, "symmetry": "E", "allowed_in": "Raman and infrared", "gruneisen_parameter": 1.7, "slope_cm-1_per_GPa": 2.7, "kinetic_energy_and_motion": "O 77%"}, {"frequency_cm-1": 305, "symmetry": "A", "allowed_in": "Raman and infrared", "gruneisen_parameter": 1.45, "slope_cm-1_per_GPa": 2.4, "kinetic_energy_and_motion": "Mg 54%, O 41%"}, {"frequency_cm-1": 315, "symmetry": "E", "allowed_in": "Raman and infrared", "gruneisen_parameter": 1.76, "slope_cm-1_per_GPa": 3.0, "kinetic_energy_and_motion": "Mg 41%, O 30%, Ti 29%"}, {"frequency_cm-1": 342, "symmetry": "E", "allowed_in": "Raman and infrared", "gruneisen_parameter": 1.76, "slope_cm-1_per_GPa": 3.3, "kinetic_energy_and_motion": "O 43%, Ti 28%, Mg 28%"}, {"frequency_cm-1": 395, "symmetry": "A", "allowed_in": "Raman and infrared", "gruneisen_parameter": 1.45, "slope_cm-1_per_GPa": 3.1, "kinetic_energy_and_motion": "O 84%"}, {"frequency_cm-1": 404, "symmetry": "A", "allowed_in": "Raman and infrared", "gruneisen_parameter": 0.99, "slope_cm-1_per_GPa": 2.2, "kinetic_energy_and_motion": "O 61%, Ti 21%, Mg 16%"}, {"frequency_cm-1": 432, "symmetry": "E", "allowed_in": "Raman and infrared", "gruneisen_parameter": 1.45, "slope_cm-1_per_GPa": 3.4, "kinetic_energy_and_motion": "O 92%"}, {"frequency_cm-1": 478, "symmetry": "E", "allowed_in": "Raman and infrared", "gruneisen_parameter": 1.12, "slope_cm-1_per_GPa": 2.9, "kinetic_energy_and_motion": "O 66%, Ti 27%"}, {"frequency_cm-1": 486, "symmetry": "A", "allowed_in": "Raman and infrared", "gruneisen_parameter": 1.5, "slope_cm-1_per_GPa": 4.0, "kinetic_energy_and_motion": "O 99%; stretches Ti–O"}, {"frequency_cm-1": 505, "symmetry": "A", "allowed_in": "Raman and infrared", "gruneisen_parameter": 1.46, "slope_cm-1_per_GPa": 4.0, "kinetic_energy_and_motion": "O 67%, Ti 31%; stretches Ti–O"}, {"frequency_cm-1": 534, "symmetry": "E", "allowed_in": "Raman and infrared", "gruneisen_parameter": 1.53, "slope_cm-1_per_GPa": 4.5, "kinetic_energy_and_motion": "O 87%; stretches Ti–O"}, {"frequency_cm-1": 633, "symmetry": "E", "allowed_in": "Raman and infrared", "gruneisen_parameter": 1.38, "slope_cm-1_per_GPa": 4.8, "kinetic_energy_and_motion": "O 86%; stretches Ti–O"}, {"frequency_cm-1": 697, "symmetry": "A", "allowed_in": "Raman and infrared", "gruneisen_parameter": 0.85, "slope_cm-1_per_GPa": 3.2, "kinetic_energy_and_motion": "O 94%; stretches Ti–O"}, {"frequency_cm-1": 710, "symmetry": "A", "allowed_in": "Raman and infrared", "gruneisen_parameter": 0.96, "slope_cm-1_per_GPa": 3.7, "kinetic_energy_and_motion": "O 98%; stretches Ti–O"}], "bulk_modulus_GPa": 183, "percent_change_of_axes_for_1_percent_of_volume": {"a": 0.27, "c": 0.46}}, "ground_state": {"method": "r²SCAN", "program": "dft", "energy_above_hull_meV_per_atom": 4, "magnetic_order": "none"}, "notes_on_the_results": {"notes": ["A separate calculation of its harmonic spectrum, by frozen waves, found no imaginary mode at its own wavevectors."]}, "run_times": {"this_property": ["r²SCAN relaxation in a fixed cell, 5 runs (10 atoms, 432 k-points): from 6 s (1 step) to 15 s (5 steps) on 16 vCPUs (AMD EPYC), summing to 55 s.", "r²SCAN DFPT Γ-point phonons with their ground state, 3 runs (10 atoms, 98 k-points): 10 to 18 s each on 16 vCPUs (Intel Xeon), summing to 44 s.", "Together these used 26 vCPU-minutes."]}}